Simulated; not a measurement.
{"step": "Al(C2H5)I* → Al(C2H5)* + I*", "face": "θ-CuAl₂(101)", "about": "Part of a network of reactions for the thermal atomic layer deposition of CuAl2 on itself. The slab was cut from the crystal at rev-vdW-DF2's lattice (a = 6.044, c = 4.870 Å), and is 6.3 Å thick, with its lowest 42% of atoms held and Al and Cu outermost. In rev-vdW-DF2 its surface energy is 20% above that of the lowest face that was tried, (001), at chemical potentials midway between those of the film's equilibria with its two neighbouring solids. In rev-vdW-DF2's tests of this slab with Cl, CO and an adatom, a finer k-mesh than the energies' moved an energy of adsorption by up to 0.03 eV (2.5%), a wider cell (where the site was the same) by 0.01 eV (1.1%), and more held layers by 0.11 eV (10.4%), where the percentages are of those energies' mean size. By rev-vdW-DF2's static energies this ending would take up more Al even at the film's Al-poor limit, so a lone fragment here binds to a face that would probably be partly covered. The film is taken to be this form of the crystal, though it may grow in another, or be amorphous.", "method": "Plane-wave PAW DFT in our DFT code. rev-vdW-DF2 made the structures and vibrations, from starts that learned potentials proposed, and r²SCAN+rVV10, optB88-vdW and RPBE are single points on those structures. optB88-vdW is close kin to rev-vdW-DF2, so their agreement shows little, and RPBE has no dispersion, so it binds large fragments too weakly. A star marks what is adsorbed. Each fragment is alone in its cell on a clean face, where a film that grows is crowded and rough. Energies are electronic, with no zero-point energy unless they say so. The slab is Al48Cu24, with its lowest 30 atoms held, in a cell of 1.41 nm² by 25 Å, with a dipole correction. Its k-mesh is 2×2 shifted for structures and 3×3 shifted for energies, which are extrapolated from a Gaussian smearing of 0.2 eV. Each energy had a search for lower electronic states. rev-vdW-DF2's also tested for a magnet, and the other methods have spin only where it found one. Wavenumbers are with the slab held still, so by the reduced mass the stretch of a bond to one of its atoms is too low, by up to about half where that atom is much the lighter. Reactants and products are each at their lowest found, and apart, from runs that aren't among those timed here. Atoms count as bonded within 1.22 times the sum of their covalent radii plus 0.1 Å, and hollows of different stacking aren't told apart.", "search": "The learned potential PET-MAD began 18 scans and 40 guesses with the bonds half made, and refined the lowest, which it also tried at 24 other places. Another learned potential climbed from 32 copies of the lowest tops. DFT tried 4 of the lowest paths, and a lower one may exist. Moves between sites and conformers are taken to be faster than the step. One calculator jumped between all these structures, which is the likely cause of any warning on its trajectory's energy.", "known_errors": ["Against 15 barriers of small molecules on Ru, Rh, Ir and NiAl, derived from measurements (three are those of functionals that match molecular beams, one of them RPBE), the mean absolute error was 0.41 eV (46% of the mean size) in rev-vdW-DF2, 0.50 (55%) in r²SCAN+rVV10, 0.35 (39%) in optB88-vdW and 0.16 (18%) in RPBE. On average rev-vdW-DF2 put the 7 from the gas 0.56 eV (77%) too low, the 5 splittings on the surface 0.29 eV (31%) too low and the 3 recombinations 0.28 eV (22%) too high. In rev-vdW-DF2, 29 differences between them of over 0.2 eV (0.87 on average) were 58% off, and 86% had the right sign. So rev-vdW-DF2 missed our pass mark (0.2 eV and 25%, with differences under 50% off and 85% right in sign). RPBE met it. Trends between faces are barely tested. No measured case had a halogen, a precursor or a large ligand, or was on Mo or a silicide.", "In all 26 whole reactions that were checked against tabulated enthalpies (of metal halides, carbonyls and RuO₄), all four methods put the way from the gaseous precursor to the film too far uphill, by a mean 1.6 to 1.9 eV a molecule (47% to 57% of the mean size). Their spread doesn't show this error, and how it's shared among the steps is unknown.", "A random 162 steps were searched again on PET-MAD alone, about three times as hard and from another seed. In rev-vdW-DF2 its top was over 0.1 eV lower (about 14% of a typical barrier) in 24, and that much higher in 11. Only 10 of the lower ones were converged saddles that lead to the products, and those were at most 0.5 eV lower.", "As a test of the program alone, VASP made r²SCAN+rVV10 single points on the same structures for 1099 steps of smaller fragments without spin. Its barriers differed from our DFT code's by a mean 0.004 eV (0.6% of their mean size), and by at most 0.03."], "outcome": "The top is a saddle that was converged on DFT's forces, with a negative curvature along its mode. DFT relaxations from its two sides gave the structures before and after it. Those could stop at 0.05 eV/Å, so either may be a shelf and no true minimum.", "top_above_the_reactants_eV": {"rev-vdW-DF2": 0.24, "r²SCAN+rVV10": 0.2, "optB88-vdW": 0.31, "RPBE": 0.24, "range": "0.11 eV, 44% of their mean size (0.11 eV without RPBE)"}, "reaction_energy_eV": {"rev-vdW-DF2": -0.13, "r²SCAN+rVV10": -0.27, "optB88-vdW": -0.03, "RPBE": -0.2, "range": "0.24 eV, 152% of their mean size (0.24 eV without RPBE)", "signs": "too near zero to tell"}, "rates": {"about": "By transition-state theory, at kT/h over the highest in free energy of the top and the two sides, with no tunnelling, diffusion or count of equivalent paths. Where two fragments meet, a constant is per site, and is to be multiplied by both coverages. The adsorbate's atoms vibrate harmonically on a rigid slab, with imaginary modes and those under 50 cm⁻¹ raised to that, which understates the entropy of what is loosely bound.", "°C": [200, 300, 400], "forward": {"rev-vdW-DF2_zero_point_change_to_the_top_eV": -0.01, "rev-vdW-DF2_prefactor_over_the_top_at_300_°C_per_s": "1.9e+12", "log10_rate_constant_per_s": {"rev-vdW-DF2": [9.8, 10.3, 10.6], "r²SCAN+rVV10": [10.3, 10.6, 10.9], "optB88-vdW": [9.0, 9.6, 10.0], "RPBE": [9.8, 10.2, 10.5], "range": [1.3, 1.0, 0.9], "range_without_RPBE": [1.3, 1.0, 0.9]}}, "backward": {"rev-vdW-DF2_zero_point_change_to_the_top_eV": 0.0, "rev-vdW-DF2_prefactor_over_the_top_at_300_°C_per_s": "1.9e+12", "log10_rate_constant_per_s": {"rev-vdW-DF2": [8.3, 9.0, 9.5], "r²SCAN+rVV10": [7.3, 8.1, 8.8], "optB88-vdW": [8.6, 9.3, 9.7], "RPBE": [7.5, 8.4, 9.0], "range": [1.3, 1.2, 0.9], "range_without_RPBE": [1.3, 1.2, 0.9]}}}, "in_rev-vdW-DF2": {"apart": {"Al(C2H5)I*": "Al to 1 Al and 1 Cu; I to 1 Al", "Al(C2H5)*": "Al to 5 Al and 1 Cu", "I*": "I to 1 Al and 1 Cu"}, "along_the_path": {"before": {"eV_against_the_top_on_the_structures_mesh": -0.23, "parting_Al1–I9_Å": 2.66, "bonded": "Al to 1 Al and 1 Cu; I to 1 Al"}, "top": {"eV_against_the_top_on_the_structures_mesh": 0.0, "parting_Al1–I9_Å": 2.96, "bonded": "Al to 1 Al and 1 Cu; I to 1 Al and 1 Cu"}, "after": {"eV_against_the_top_on_the_structures_mesh": -0.28, "parting_Al1–I9_Å": 4.11, "bonded": "Al to 5 Al and 1 Cu; I to 1 Al and 1 Cu"}}, "at_the_top": {"bonds_to_the_slab_Å": {"Al1–Cu(s)": [2.41], "Al1–Al(s)": [2.73], "I9–Al(s)": [2.74], "I9–Cu(s)": [2.88]}, "own_bonds_Å": {"Al1–C2": 1.98, "C2–H3": 1.1, "C2–H4": 1.1, "C2–C5": 1.53, "C5–H6": 1.1, "C5–H7": 1.1, "C5–H8": 1.1, "Al1–I9": 2.96}, "bader_charge_e": 0.06, "bader_charges_e": {"Al1": 1.37, "C2": -0.66, "H3": -0.01, "H4": -0.0, "C5": 0.03, "H6": -0.02, "H7": -0.0, "H8": -0.02, "I9": -0.63}, "work_function_eV": {"clean": 4.6, "with_it": 4.32}, "d_band_centre_of_the_bonded_atoms_when_clean_eV": -3.3, "largest_move_of_a_slab_atom_Å": 0.24, "wavenumbers_cm-1": "23i 29 42 59 78 90 99 121 208 218 257 568 576 890 924 981 1144 1208 1361 1386 1441 1449 2916 2919 2957 2975 2982", "structure_Å": "Al1 0.00 0.00 1.48; C2 -0.04 0.54 3.39; H3 0.42 -0.28 3.97; H4 -1.09 0.60 3.73; C5 0.70 1.87 3.64; H6 0.22 2.70 3.10; H7 0.71 2.13 4.71; H8 1.75 1.82 3.30; I9 -1.51 -2.46 2.14; Cu(s) 1.66 -0.05 -0.26; Al(s) 0.39 2.18 -0.11; Cu(s) -1.29 -3.95 -0.31; Al(s) -2.75 -1.67 -0.17"}}, "run_times": ["a search for a fragment's poses with the learned potential PET-MAD (81 atoms): 758 s on 16 vCPUs (Intel Xeon).", "a search for a step's saddles with the learned potential PET-MAD (81 atoms): 717 s on 16 vCPUs (Intel Xeon).", "rev-vdW-DF2 search for a saddle and its ends in our DFT code, with the learned potential PET-MAD choosing the steps, 2 runs (81 atoms): 355 to 886 s each on 16 vCPUs (AMD EPYC).", "rev-vdW-DF2 relaxation of a slab in our DFT code (72 atoms): 53 s on 16 vCPUs (Intel Xeon).", "rev-vdW-DF2 single point on a slab in our DFT code, with a search for lower electronic states, 3 runs (72 to 81 atoms): 18 to 295 s each on 16 vCPUs (AMD EPYC, Intel Xeon).", "r²SCAN+rVV10 single point on a slab in our DFT code, with a search for lower electronic states, 2 runs (72 to 81 atoms): 305 to 322 s each on 16 vCPUs (AMD EPYC, Intel Xeon).", "optB88-vdW single point on a slab in our DFT code, with a search for lower electronic states, 2 runs (72 to 81 atoms): 32 to 205 s each on 16 vCPUs (Intel Xeon).", "RPBE single point on a slab in our DFT code, with a search for lower electronic states, 2 runs (72 to 81 atoms): 27 to 57 s each on 16 vCPUs (AMD EPYC, Intel Xeon).", "searches for saddles and their ends with a learned potential, and not DFT (81 atoms): 20 s on one shared H100.", "rev-vdW-DF2 force constants of an adsorbate by finite differences in our DFT code, 2 runs (81 atoms): 376 to 1,381 s each on 16 vCPUs (AMD EPYC, Intel Xeon)."]}